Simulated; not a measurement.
{"formula": "TiVMoAl", "space_group": "F-43m", "property": "band gap", "method": {"name": "HSE06, without phonons or spin–orbit coupling", "program": "dft", "known_error": "In our tests HSE06 closed several narrow gaps, of up to 0.3 eV, and an optical one of 0.75 eV. A zero can also be false where the real crystal has a lower symmetry."}, "notes": ["The remaining notes are on the crystal's structure and ground state.", "r²SCAN can give a metal moments that are too large, or that the real one lacks, and can choose the wrong order."], "structure": {"cell": {"a": 6.231}, "sites": [["Ti", "4a", 0, 0, 0], ["V", "4b", 0.5, 0.5, 0.5], ["Mo", "4c", 0.25, 0.25, 0.25], ["Al", "4d", 0.75, 0.75, 0.75]], "relaxed_in": "r²SCAN", "starting_structure": "a calculated one from the Alexandria database"}, "values": {"band_gap_eV": 0.0}, "ground_state": {"method": "r²SCAN", "program": "dft", "energy_above_hull_meV_per_atom": 28, "band_gap_eV": 0.0, "magnetic_order": "ferrimagnetic"}, "notes_on_the_results": {"notes": ["It isn't counted as a half-metal in HSE06: the majority spin has a gap of 0.67 eV, but the Fermi level lies at or beyond its upper edge."]}, "run_times": {"this_property": ["HSE06 single point with band energies (4 atoms, 6×6×6 k-mesh, bands at 5 k-points, spin-polarised): 21 s on 16 vCPUs (AMD EPYC).", "HSE06 single point (4 atoms, 6×6×6 k-mesh, spin-polarised): 16 s on 16 vCPUs (AMD EPYC).", "Together these used 9.9 vCPU-minutes."]}}